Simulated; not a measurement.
{"step": "Al(acac)Cl* → Al(acac)* + Cl*", "abbreviations": {"acac": "acetylacetonate, C5H7O2"}, "face": "RuAl(100)", "about": "Part of a network of reactions for the thermal atomic layer deposition of RuAl on itself. The slab was cut from the crystal at rev-vdW-DF2's lattice (a = 2.993 Å), and is 8.8 Å thick, with its lowest 57% of atoms held and Al outermost. In rev-vdW-DF2 it had the lowest surface energy of 8 endings of 5 low-index faces that aren't polar, each in its smallest cell, at chemical potentials midway between those of the film's equilibria with its two neighbouring solids. In rev-vdW-DF2's tests of this slab with Cl, CO and an adatom, a finer k-mesh than the energies' moved an energy of adsorption by up to 0.02 eV (0.9%), a wider cell (where the site was the same) by 0.02 eV (0.9%), and more held layers by 0.02 eV (1.2%), where the percentages are of those energies' mean size.", "method": "Plane-wave PAW DFT in our DFT code. rev-vdW-DF2 made the structures and vibrations, from starts that learned potentials proposed, and r²SCAN+rVV10, optB88-vdW and RPBE are single points on those structures. optB88-vdW is close kin to rev-vdW-DF2, so their agreement shows little, and RPBE has no dispersion, so it binds large fragments too weakly. A star marks what is adsorbed. Each fragment is alone in its cell on a clean face, where a film that grows is crowded and rough. Energies are electronic, with no zero-point energy unless they say so. The slab is Al48Ru36, with its lowest 48 atoms held, in a cell of 1.07 nm² by 25 Å, with a dipole correction. Its k-mesh is 2×2 shifted for structures and 3×3 for energies, which are extrapolated from a Gaussian smearing of 0.2 eV. Each energy had a search for lower electronic states. rev-vdW-DF2's also tested for a magnet, and the other methods have spin only where it found one. Wavenumbers are with the slab held still, so by the reduced mass the stretch of a bond to one of its atoms is too low, by up to about half where that atom is much the lighter. Reactants and products are each at their lowest found, and apart, from runs that aren't among those timed here. Atoms count as bonded within 1.22 times the sum of their covalent radii plus 0.1 Å, and hollows of different stacking aren't told apart.", "search": "The learned potential PET-MAD began 18 scans and 40 guesses with the bonds half made, and refined the lowest, which it also tried at 24 other places. Another learned potential climbed from 32 copies of the lowest tops. DFT tried 2 of the lowest paths, and a lower one may exist. Moves between sites and conformers are taken to be faster than the step. One calculator jumped between all these structures, which is the likely cause of any warning on its trajectory's energy.", "known_errors": ["Against 15 barriers of small molecules on Ru, Rh, Ir and NiAl, derived from measurements (three are those of functionals that match molecular beams, one of them RPBE), the mean absolute error was 0.41 eV (46% of the mean size) in rev-vdW-DF2, 0.50 (55%) in r²SCAN+rVV10, 0.35 (39%) in optB88-vdW and 0.16 (18%) in RPBE. On average rev-vdW-DF2 put the 7 from the gas 0.56 eV (77%) too low, the 5 splittings on the surface 0.29 eV (31%) too low and the 3 recombinations 0.28 eV (22%) too high. In rev-vdW-DF2, 29 differences between them of over 0.2 eV (0.87 on average) were 58% off, and 86% had the right sign. So rev-vdW-DF2 missed our pass mark (0.2 eV and 25%, with differences under 50% off and 85% right in sign). RPBE met it. Trends between faces are barely tested. No measured case had a halogen, a precursor or a large ligand, or was on Mo or a silicide.", "In all 26 whole reactions that were checked against tabulated enthalpies (of metal halides, carbonyls and RuO₄), all four methods put the way from the gaseous precursor to the film too far uphill, by a mean 1.6 to 1.9 eV a molecule (47% to 57% of the mean size). Their spread doesn't show this error, and how it's shared among the steps is unknown.", "A random 162 steps were searched again on PET-MAD alone, about three times as hard and from another seed. In rev-vdW-DF2 its top was over 0.1 eV lower (about 14% of a typical barrier) in 24, and that much higher in 11. Only 10 of the lower ones were converged saddles that lead to the products, and those were at most 0.5 eV lower.", "As a test of the program alone, VASP made r²SCAN+rVV10 single points on the same structures for 1099 steps of smaller fragments without spin. Its barriers differed from our DFT code's by a mean 0.004 eV (0.6% of their mean size), and by at most 0.03."], "outcome": "The top is a saddle that was converged on DFT's forces, with a negative curvature along its mode. DFT relaxations from its two sides gave the structures before and after it. Those could stop at 0.05 eV/Å, so either may be a shelf and no true minimum.", "top_above_the_reactants_eV": {"rev-vdW-DF2": 0.75, "r²SCAN+rVV10": 1.16, "optB88-vdW": 0.72, "RPBE": 0.87, "range": "0.44 eV, 50% of their mean size (0.44 eV without RPBE)"}, "reaction_energy_eV": {"rev-vdW-DF2": 0.56, "r²SCAN+rVV10": 1.01, "optB88-vdW": 0.52, "RPBE": 0.56, "range": "0.49 eV, 74% of their mean size (0.49 eV without RPBE)", "signs": "agree"}, "rates": {"about": "By transition-state theory, at kT/h over the highest in free energy of the top and the two sides, with no tunnelling, diffusion or count of equivalent paths. Where two fragments meet, a constant is per site, and is to be multiplied by both coverages. The adsorbate's atoms vibrate harmonically on a rigid slab, with imaginary modes and those under 50 cm⁻¹ raised to that, which understates the entropy of what is loosely bound.", "°C": [200, 300, 400], "forward": {"rev-vdW-DF2_zero_point_change_to_the_top_eV": -0.04, "rev-vdW-DF2_prefactor_over_the_top_at_300_°C_per_s": "5.6e+12", "log10_rate_constant_per_s": {"rev-vdW-DF2": [5.2, 6.5, 7.5], "r²SCAN+rVV10": [0.8, 2.9, 4.4], "optB88-vdW": [5.5, 6.8, 7.7], "RPBE": [3.9, 5.5, 6.6], "range": [4.7, 3.9, 3.3], "range_without_RPBE": [4.7, 3.9, 3.3]}}, "backward": {"rev-vdW-DF2_zero_point_change_to_the_top_eV": 0.0, "rev-vdW-DF2_prefactor_over_the_top_at_300_°C_per_s": "9.1e+11", "log10_rate_constant_per_s": {"rev-vdW-DF2": [9.9, 10.3, 10.5], "r²SCAN+rVV10": [10.3, 10.6, 10.8], "optB88-vdW": [9.8, 10.2, 10.4], "RPBE": [8.7, 9.2, 9.6], "range": [1.6, 1.4, 1.2], "range_without_RPBE": [0.5, 0.4, 0.4]}}}, "in_rev-vdW-DF2": {"apart": {"Al(acac)Cl*": "Al to 4 Al and 1 Ru; O to 1 Al (×2); C to 1 Al", "Al(acac)*": "Al to 2 Al; O to 1 Al (×2); C to 1 Al", "Cl*": "Cl to 1 Al"}, "along_the_path": {"before": {"eV_against_the_top_on_the_structures_mesh": -0.77, "parting_Al1–Cl16_Å": 2.15, "bonded": "Al to 4 Al and 1 Ru; O to 1 Al (×2); C to 1 Al"}, "top": {"eV_against_the_top_on_the_structures_mesh": 0.0, "parting_Al1–Cl16_Å": 3.65, "bonded": "Al to 3 Al; O to 1 Al (×2); C to 1 Al; Cl to 2 Al"}, "after": {"eV_against_the_top_on_the_structures_mesh": 0.0, "parting_Al1–Cl16_Å": 3.81, "bonded": "Al to 3 Al; O to 1 Al (×2); C to 1 Al; Cl to 2 Al"}}, "at_the_top": {"bonds_to_the_slab_Å": {"Al1–Al(s)": [2.81, 3.01, 3.07], "O7–Al(s)": [1.89], "C10–Al(s)": [2.16], "O15–Al(s)": [1.86], "Cl16–Al(s)": [2.36, 2.72]}, "own_bonds_Å": {"C2–C6": 1.5, "Al1–O7": 1.96, "C6–O7": 1.4, "C6–C8": 1.36, "C8–C10": 1.47, "C10–C11": 1.52, "Al1–O15": 1.89, "C10–O15": 1.49}, "bader_charge_e": -2.5, "bader_charges_e": {"Al1": 0.97, "C2": 0.04, "C6": 0.37, "O7": -1.45, "C8": -0.08, "C10": -0.1, "C11": 0.03, "O15": -1.45, "Cl16": -0.86}, "work_function_eV": {"clean": 3.36, "with_it": 3.88}, "largest_move_of_a_slab_atom_Å": 0.26, "wavenumbers_cm-1": "11 69 88 96 107 136 155 191 198 215 234 250 264 268 321 335 378 405 458 495 509 567 683 732 825 856 921 986 1003 1011 1047 1139 1168 1278 1348 1355 1408 1414 1428 1441 1580 2903 2906 2955 2967 2992 3024 3050", "structure_Å": "Al1 0.00 0.00 2.27; C2 3.90 0.63 3.27; H3 4.54 0.05 2.58; H4 4.48 1.46 3.68; H5 3.61 -0.06 4.08; C6 2.67 1.11 2.57; O7 1.93 0.08 1.97; C8 2.18 2.39 2.63; H9 2.81 3.11 3.17; C10 0.91 2.93 2.12; C11 0.25 3.88 3.11; H12 -0.02 3.37 4.05; H13 -0.68 4.30 2.68; H14 0.92 4.73 3.35; O15 -0.07 1.84 1.85; Cl16 1.45 -3.35 2.18; Al(s) -0.36 1.64 0.02; Al(s) 2.17 -0.11 0.10; Al(s) -1.94 -0.93 0.16; Al(s) 1.28 3.90 0.22; Al(s) 0.54 -2.66 0.12; Al(s) 2.90 -4.24 0.06"}}, "doubts": ["Some of these results are doubtful; see the notes after them."], "notes_on_the_results": {"doubts": ["On a rigid slab the saddle has no imaginary mode, so its lowest one is left out of the rates."]}, "run_times": ["a search for a fragment's poses with the learned potential PET-MAD (100 atoms): 1,048 s on 16 vCPUs (AMD EPYC).", "a search for a step's saddles with the learned potential PET-MAD (100 atoms): 1,298 s on 16 vCPUs (AMD EPYC).", "rev-vdW-DF2 search for a saddle and its ends in our DFT code, with the learned potential PET-MAD choosing the steps, 2 runs (100 atoms): 368 to 643 s each on 16 vCPUs (AMD EPYC).", "rev-vdW-DF2 relaxation of a slab in our DFT code (84 atoms): 28 s on 16 vCPUs (AMD EPYC).", "rev-vdW-DF2 single point on a slab in our DFT code, with a search for lower electronic states, 3 runs (84 to 100 atoms): 19 to 414 s each on 16 vCPUs (AMD EPYC).", "r²SCAN+rVV10 single point on a slab in our DFT code, with a search for lower electronic states, 2 runs (84 to 100 atoms): 89 to 173 s each on 16 vCPUs (AMD EPYC).", "optB88-vdW single point on a slab in our DFT code, with a search for lower electronic states, 2 runs (84 to 100 atoms): 42 to 79 s each on 16 vCPUs (AMD EPYC).", "RPBE single point on a slab in our DFT code, with a search for lower electronic states, 2 runs (84 to 100 atoms): 21 to 33 s each on 16 vCPUs (AMD EPYC).", "searches for saddles and their ends with a learned potential, and not DFT (100 atoms): 26 s on one shared H100.", "rev-vdW-DF2 force constants of an adsorbate by finite differences in our DFT code, 3 runs (100 atoms): 365 to 746 s each on 16 vCPUs (AMD EPYC)."]}